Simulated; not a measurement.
{"formula": "Ba3SiO5", "space_group": "I4/mcm", "property": "core-level binding energy in X-ray photoemission", "of": {"line": "Ba 3d5/2"}, "method": {"name": "HSE06 without the valence electrons' spin–orbit coupling, with a core electron taken out of one atom in a supercell of 72 atoms, and the valence electrons relaxed (ΔSCF)", "program": "dft", "known_error": "In our tests without moments, this calculation in HSE06 put 15 measured lines of elements past Ti too low by 0.4 to 2.8 eV, and in our runs it put the 3d lines of Ba and Cs about 5 eV below estimates that add r²SCAN's shift to the metal's measured line, so only differences between one element's crystals should be set against measurements."}, "notes": ["The hole leaves the supercell charged. The DFT code adds 0.54 eV for its periodic images, with the electrons' permittivity of 3.5 to 3.6 that it gives in r²SCAN.", "Counted from the valence band's top, an energy tells as much of that top as of the atom's charge, and a spectrum that is counted from the Fermi level would lie higher.", "The sites of Ba are numbered as the structure lists them, and a value without a site is the mean over its atoms.", "The energies are the calculation's own, with no measured line to set their scale. In the supercell, the DFT code's search for a lower state of the electrons was off. Satellites, vibrations and surfaces are left out.", "The remaining notes are on the crystal's structure and ground state.", "The gap in r²SCAN is typically 20 to 30% too narrow, by our tests."], "values": {"binding_energy_from_the_valence_band_top_eV": 774.08, "binding_energy_from_the_valence_band_top_by_site_eV": {"Ba1": 774.57, "Ba2": 773.83}, "counted_from": "the valence band's top"}, "structure": {"cell": {"a": 7.299, "c": 11.273}, "sites": [["Ba", "4a", 0, 0, 0.25], ["Ba", "8h", 0.1824, 0.6824, 0], ["Si", "4b", 0, 0.5, 0.25], ["O", "4c", 0, 0, 0], ["O", "16l", 0.1272, 0.6272, 0.3373]], "relaxed_in": "r²SCAN", "starting_structure": "a measured one from the Crystallography Open Database"}, "ground_state": {"method": "r²SCAN", "program": "dft", "energy_above_hull_meV_per_atom": 0, "magnetic_order": "none"}, "notes_on_the_results": {"notes": ["The same calculation in plain r²SCAN gives a mean of 777.64 eV. Part of that difference is the core's own, and alike in all of the element's crystals."]}, "run_times": {"this_property": ["HSE06 single point (18 atoms, 16 k-points): 13 s on 16 vCPUs (AMD EPYC).", "r²SCAN DFPT permittivity and Born charges with their ground state (18 atoms, 32 k-points, 32-point k-mesh for the density and further k-points of its own for the field's response): 14 s on 16 vCPUs (AMD EPYC).", "pydefect, image-charge correction: 2 s on 4 vCPUs (AMD EPYC).", "HSE06 ΔSCF core-level binding energy from a ground state and a spin-polarised core-hole run, 2 runs (72 atoms, 4 k-points): 9.4 to 23 min each on 32 vCPUs (AMD EPYC).", "r²SCAN single point (18 atoms, 16 k-points): 6 s on 4 vCPUs (AMD EPYC).", "r²SCAN ΔSCF core-level binding energy from a ground state and a spin-polarised core-hole run, 2 runs (72 atoms, 4 k-points): 57 to 61 s each on 16 vCPUs (AMD EPYC).", "Together these used 18 vCPU-hours."]}}